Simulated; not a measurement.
{"formula": "Y2Rh4Zn2B", "space_group": "I4/mmm", "property": "orbital make-up of the electronic states", "method": {"name": "r²SCAN, with Löwdin's projections of the states", "program": "our DFT code", "known_error": "In our tests on 61 crystals, our DFT code and VASP agreed within 0.05 eV on a centre and 1 point on a share nine times in ten, but another choice of orbitals often changes a share by 10 to 60% of itself, and typically moves a centre by 0.1 eV, or by 0.3 for an early metal's d and 0.7 for a metal's p."}, "notes": ["Our DFT code projects the states on free atoms' orbitals, made orthogonal by Löwdin's method, and our own script averages over energy, so counts and shares are approximate.", "A shell's centre is the mean energy of the middle 80% of its filled states, over all its element's atoms, and its marks are the means around their 10% and 90% points. Its count includes its share of the bonds, so a formally empty shell has one too.", "In our tests against measurement (in arXiv:1505.05245 and arXiv:2007.11150), r²SCAN put the d states of Zn and Cd 1.6 to 3.2 eV too high.", "Energies are from the Fermi level, and states are counted down to −12 eV, or −17 for Y 4d, Zn 3d and B 2p. A shell may have gaps between its marks, so its centre is a mean and needn't be a level. Weight in a distant band can pull a mark far out, and the centre too.", "Densities of states are of both spins, and are converged to about 5%, except beside narrow peaks and in dips. Those at the Fermi level are averaged over about 0.1 eV, so beside a steep edge they take in its tail.", "The rest of the states lies in shells that aren't named, such as most elements' outer s, or in no orbital, as between the atoms. Most metals' empty p shells aren't projected on, so their neighbours' counts and shares take in part of that weight.", "The d shell of Y is wide enough to take in part of the neighbours' states, so its weight in the filled states and at the Fermi level can be too high."], "structure": {"cell": {"a": 6.026, "c": 7.689}, "sites": [["Y", "4d", 0, 0.5, 0.25], ["Rh", "8h", 0.2456, 0.2456, 0], ["Zn", "4e", 0, 0, 0.2989], ["B", "2a", 0, 0, 0]], "relaxed_in": "r²SCAN", "starting_structure": "a calculated one from the Alexandria database"}, "values": {"filled_shells": {"Y 4d": {"electrons_per_atom": 2.1, "centre_eV": -3.18, "lower_mark_eV": -5.9, "upper_mark_eV": -1.3}, "Rh 4d": {"electrons_per_atom": 8.4, "centre_eV": -2.84, "lower_mark_eV": -4.7, "upper_mark_eV": -1.5}, "Zn 3d": {"electrons_per_atom": 9.9, "centre_eV": -7.7, "lower_mark_eV": -7.9, "upper_mark_eV": -7.4}, "B 2p": {"electrons_per_atom": 2.6, "centre_eV": -4.43, "lower_mark_eV": -6.9, "upper_mark_eV": -1.0}}, "states_at_the_fermi_level_per_eV_per_atom": 0.44, "mean_states_per_eV_per_atom_in_ranges_from_the_fermi_level": {"−1.5 to 0 eV": 0.36, "−0.3 to 0 eV": 0.33, "0 to 0.3 eV": 0.39, "0 to 1.5 eV": 0.48}, "shares_at_the_fermi_level_percent": {"Rh 4d": 40, "B 2p": 17, "Y 4d": 12, "Zn 3d": 1, "the rest": 30}, "states_at_the_fermi_level_per_eV_per_atom_of_its_element": {"Y 4d": 0.24, "Rh 4d": 0.39, "Zn 3d": 0.021, "B 2p": 0.67}}, "ground_state": {"method": "r²SCAN", "program": "our DFT code", "energy_above_hull_meV_per_atom": 37, "magnetic_order": "none"}, "notes_on_the_results": {"notes": ["Within 1.5 eV of the Fermi level the density of states, per eV and atom and averaged over about 0.1 eV, is highest (1.21) at the lower end of that range. Within 1.5 eV of the Fermi level it is lowest (0.17) at −0.65 eV."]}, "run_times": {"this_property": ["Our DFT code, r²SCAN single point with density of states (9 atoms, 8×8×8 k-mesh, 16×16×16 k-mesh for the density of states): 18 s on 16 vCPUs (AMD EPYC)."]}}